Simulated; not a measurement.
{"formula": "Y2Ni3PtSi4", "space_group": "P-4m2", "property": "plasma frequency and Fermi velocity", "method": {"name": "r²SCAN", "program": "The DFT code and BoltzTraP2 26.3.1", "known_error": "In our tests on 28 metals, its plasma frequencies missed the measured ones by 13% in the median and were mostly too high, most of all in the magnets Fe and FeSn, at 1.7 and 2.6 times the measured."}, "notes": ["BoltzTraP2 interpolated the bands from 355 irreducible k-points. The sums over the Fermi surface are at 300 K, without spin–orbit coupling. The plasma frequency is Drude's, unscreened. All electrons are taken to have one mean free path λ, which isn't calculated. Correlations that make electrons heavier are left out.", "These are the figures of the magnetic order that is given, and can change much with that order."], "caution": "The crystal's structure or ground state is in some doubt; see the notes after the results.", "structure": {"cell": {"a": 3.962, "c": 9.666}, "sites": [["Y", "2g", 0, 0.5, 0.259], ["Ni", "1a", 0, 0, 0], ["Ni", "2g", 0, 0.5, 0.6213], ["Pt", "1b", 0.5, 0.5, 0], ["Si", "1c", 0.5, 0.5, 0.5], ["Si", "1d", 0, 0, 0.5], ["Si", "2g", 0, 0.5, 0.8572]], "relaxed_in": "r²SCAN", "starting_structure": "a calculated one from the Alexandria database"}, "values": {"plasma_frequency_eV": 4.73, "rms_fermi_velocity_1e5_m_per_s": 5.78, "resistivity_times_mean_free_path_1e-16_ohm_m2": 13.5, "lowest_plasma_frequency_eV": 4.02, "highest_plasma_frequency_eV": 5.05, "resistivity_times_mean_free_path_along_best_axis_1e-16_ohm_m2": 11.7, "resistivity_times_mean_free_path_along_worst_axis_1e-16_ohm_m2": 20.0, "spin_polarisation_of_current_percent": 13}, "ground_state": {"method": "r²SCAN", "program": "dft", "energy_above_hull_meV_per_atom": 0, "magnetic_order": "ferromagnetic", "kind_of_order_is_decided_in_this_method": false}, "notes_on_the_results": {"notes": ["The plasma frequency is 5.05 eV in the ab plane and 4.02 along c, with a root mean square of 4.73.", "The resistivity times λ is 11.7 × 10⁻¹⁶ Ω m² in the ab plane and 20.0 along c, with a harmonic mean of 13.5.", "The mean plasma frequency is 3.56 eV for the majority spin and 3.12 eV for the minority spin, which add in squares. In these sums the two spins have 0.19 and 0.20 states per eV and atom, with root-mean-square velocities of 6.30 and 5.26 × 10⁵ m/s. With one relaxation time, the current's spin polarisation is 13%, in favour of the majority spin.", "The remaining notes are on the crystal's structure and ground state.", "The magnetic order is undecided, since the lowest states are too close to rank with confidence. DFT often gives a metal weak moments that the real one lacks, so this one's may not be real."]}, "run_times": {"this_property": ["r²SCAN single point with band energies, 5 runs (10 atoms, 648 k-points, spin-polarised): from 20 s (bands at 60 k-points) to 46 s (bands at 320 k-points) on 16 vCPUs (AMD EPYC), summing to 2.8 min.", "BoltzTraP2, band interpolation and Boltzmann transport, 3 runs (10 atoms, 12 bands): from 8 s (355 irreducible k-points) to 11 s (140 irreducible k-points) on 4 vCPUs (AMD EPYC), summing to 30 s.", "Together these used 47 vCPU-minutes."]}}